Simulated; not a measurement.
{"formula": "Mg3FeO4", "space_group": "P2_1/m", "property": "altermagnetism and spin splitting", "method": {"name": "r²SCAN+U (U = 2.5 eV on Fe)", "program": "dft", "known_error": "Its classing of a given order agreed with a second analysis for all 137 antiferromagnets in our tests, so it is as sure as the calculated order and structure."}, "notes": ["These values belong to the calculated collinear order, which may well not be the real one, and another order would have others.", "In the calculated order, spins are opposed in all of the Fe–Fe pairs at 2.96 Å and in none at 3.01 Å. The real crystal's pattern can be another.", "The remaining notes are on the crystal's structure and ground state.", "The crystal's structure is within 0.1 Å of space group C2/m.", "In our tests on oxides, the gap in r²SCAN with a U missed measured ones by 0.5 eV on average, and was about as often too wide as too narrow.", "r²SCAN+U can choose the wrong magnetic order, or give one to a crystal that really has none.", "With a U, an order of the d orbitals can distort a crystal far more than it really does."], "caution": "The crystal's structure or ground state is in some doubt; see the notes after the results.", "values": {"is_altermagnet": false, "largest_spin_moment_within_a_sphere_μB": 3.41}, "structure": {"cell": {"a": 5.155, "b": 3.009, "c": 10.059, "beta": 101.44}, "sites": [["Mg", "2e", 0.0096, 0.25, 0.2461], ["Mg", "2e", 0.2498, 0.25, 0.0001], ["Mg", "2e", 0.4898, 0.25, 0.7544], ["Fe", "2e", 0.7477, 0.25, 0.5002], ["O", "2e", 0.1073, 0.25, 0.6338], ["O", "2e", 0.3923, 0.25, 0.3652], ["O", "2e", 0.6304, 0.25, 0.1228], ["O", "2e", 0.8697, 0.25, 0.8771]], "relaxed_in": "r²SCAN+U (U = 2.5 eV on Fe)", "starting_structure": "a calculated one from the Materials Project"}, "ground_state": {"method": "r²SCAN+U", "program": "dft", "energy_above_hull_meV_per_atom": 12, "magnetic_order": "antiferromagnetic"}, "notes_on_the_results": {"notes": ["It isn't an altermagnet, since a translation takes one spin's atoms to the other's, which makes the two spins' bands the same at every k-point. None of the orders that were searched is one.", "The remaining notes are on the crystal's structure and ground state.", "The crystal's relaxation began in space group C2/m with 8 atoms in the primitive cell, and didn't keep that symmetry.", "The lowest calculated mixture of competing phases rests on the fitted energy of Fe, with which that metal's compounds are usually off by 0.1 eV for each of its atoms, and seldom by over 0.3. Alloys and other metal-rich compounds of Fe are left out in r²SCAN+U, and one of them might lower the mixture."]}}